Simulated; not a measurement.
{"formula": "Sr2MgIrO6", "space_group": "Fm-3m", "property": "altermagnetism and spin splitting", "method": {"name": "r²SCAN", "program": "dft", "known_error": "Its classing of a given order agreed with a second analysis for all 137 antiferromagnets in our tests, so it is as sure as the calculated order and structure."}, "notes": ["The values leave out spin–orbit coupling.", "The remaining notes are on the crystal's structure and ground state.", "The magnetic orders were compared without spin–orbit coupling, which is strong on Ir, and can change which is lowest.", "r²SCAN can choose the wrong magnetic order, or give one to a crystal that really has none."], "caution": "The crystal's structure or ground state is in some doubt; see the notes after the results.", "values": {"is_altermagnet": false, "largest_spin_moment_within_a_sphere_μB": 1.11}, "structure": {"cell": {"a": 7.889}, "sites": [["Sr", "8c", 0.25, 0.25, 0.25], ["Mg", "4a", 0, 0, 0], ["Ir", "4b", 0.5, 0.5, 0.5], ["O", "24e", 0.257, 0, 0]], "relaxed_in": "r²SCAN", "starting_structure": "a calculated one from the Materials Project"}, "ground_state": {"method": "r²SCAN", "program": "dft", "energy_above_hull_meV_per_atom": 0, "magnetic_order": "antiferromagnetic"}, "notes_on_the_results": {"notes": ["In the calculated order, spins are opposed in 2/3 of the Ir–Ir pairs at 5.58 Å and in none at 7.89 Å. The real crystal's pattern can be another.", "It isn't an altermagnet, since a translation takes one spin's atoms to the other's, which makes the two spins' bands the same at every k-point. None of the orders that were searched is one.", "The remaining notes are on the crystal's structure and ground state.", "Without a U, the gap in r²SCAN of a compound with moments on an open d shell can be several times too narrow."]}}